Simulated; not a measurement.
{"formula": "Ti7SiN8", "space_group": "Fm-3m", "property": "barrier to an atom's migration", "of": {"atom": "N", "mechanism": "vacancy", "path": "the easiest"}, "method": {"name": "r²SCAN in a supercell, on paths from nudged elastic bands in the learned potential PET-MAD", "program": "The DFT code, with UPET 0.3.1 and ASE 3.30 for the paths"}, "notes": ["The barrier is the least energy, above the lowest form of one isolated vacancy, at which the hops that were found join into an endless path. The energy to make the vacancy, its binding to other defects, and zero-point motion are left out.", "The supercell has 64 atoms and repeats every 8.4 Å, with the crystal's lattice held. The vacancy is neutral, since the crystal is a metal.", "The potential's own values and the size corrections come from structures that the learned potential PET-MAD relaxed and DFT didn't. The potential was trained on r²SCAN.", "Each energy has its own size correction, for the strain between the defect and its periodic copies, which the potential finds in a cell of 256 atoms.", "An element's sites are numbered in the order in which the structure lists them.", "Fixed settings of the search for hops, unless a run says otherwise: BFGS relaxes the defect's forms to 0.015 eV/Å or for 150 steps, whichever comes first. A band starts with 5 to 9 images between its ends, and has springs of 1 eV/Å² and the improved tangent. FIRE moves it to 0.3 eV/Å or for 25 steps, and then, with its top image climbing and looser limits for the others, to 0.04 eV/Å or for 80 steps. A band that passes a resting place is split there. A top image that hasn't settled is then moved on its own, by BFGS. A hop is given up if its ends relax to other places, if over 0.12 eV/Å is left on its top image, or if an atom jumps over 2.2 Å between images. In a larger cell BFGS relaxes each form and saddle to 0.01 eV/Å or for 110 steps, with a saddle kept from moving along its band. Any band still running 120 minutes into the search is stopped, and so is any relaxation at 180 minutes.", "Fixed settings of DFT's correction of a hop: it takes up to 10 quasi-Newton steps, which start from the potential's force constants and move no atom over 0.2 Å. They end once the next is predicted to change the energy by under 0.02 eV, or 0.06 after the last that is allowed, and that change is added. A saddle whose first forces reach 0.15 eV/Å (rms) is also tested by a step off it, if any step is left."], "caution": "Some of these results are doubtful; see the notes after them.", "values": {"barrier_eV": 2.38, "path_crosses_the_crystal": "in all three directions", "hops_calculated_in_DFT": [{"between": "N2 and N2", "length_Å": 2.75, "direction": "along ⟨110⟩", "saddle_above_the_lowest_form_eV": 1.96}, {"between": "N2 and N2", "length_Å": 3.19, "direction": "along ⟨110⟩", "saddle_above_the_lowest_form_eV": 2.38}], "neighbours_of_the_moving_atom": {"at_the_limiting_saddle": "4 Ti at 1.83 to 2.14 Å and 4 N at 2.68 to 2.75 Å", "nearest_other_atom_there": "Ti at 2.70 Å", "nearest_Ti_there_had_they_not_moved": "1.48 to 2.35 Å", "nearest_Ti_when_it_is_on_its_lattice_site": "5 at 2.11 to 2.26 Å"}, "size_correction_in_the_barrier_eV": -0.09, "by_the_learned_potential_alone": {"barrier_eV": 2.99, "energies_along_the_limiting_hop_without_size_correction_eV": [0.0, 2.33, 3.08, 2.62, 0.97, 0.13, 0.0], "limiting_hop_bows_by_Å": 0.1}}, "structure": {"cell": {"a": 8.403}, "sites": [["Ti", "4a", 0, 0, 0], ["Ti", "24d", 0, 0.25, 0.25], ["Si", "4b", 0.5, 0.5, 0.5], ["N", "8c", 0.25, 0.25, 0.25], ["N", "24e", 0.2688, 0, 0]], "relaxed_in": "r²SCAN", "starting_structure": "an ordered model of a disordered alloy, made by putting other elements into a structure from the Materials Project or the Crystallography Open Database and relaxing it with the learned potential PET-OMat"}, "ground_state": {"method": "r²SCAN", "program": "dft", "energy_above_hull_meV_per_atom": 175, "magnetic_order": "none"}, "notes_on_the_results": {"notes": ["As the potential relaxes it, without DFT, the vacancy is lowest at N2. It is 0.36 eV higher at N1.", "On the potential's vacancy and saddle, r²SCAN found forces of 0.21 eV/Å (rms). Relaxing them in r²SCAN moved atoms by up to 0.20 Å. That took 1 step for the vacancy and 2 steps for the saddle.", "In the supercell the potential has 3.08 eV for the saddle that limits its own easiest path, and on the same structures, with no atom moved, a second potential, PET-OMat, has 2.57 eV.", "The search follows a limited number of forms and hops, and can miss a lower path. Of 6 candidate hops, 3 were followed to a saddle."]}, "run_times": {"this_property": ["The learned potential PET-MAD, relaxations and nudged elastic bands for a vacancy's hops (63 atoms, at least 3 paths, minima and saddles relaxed again with 255 atoms): 3.8 min on 16 vCPUs (Intel Xeon).", "The learned potential PET-MAD, finite-difference Hessian to precondition DFT's steps, 3 runs (63 atoms): 36 to 67 s each on 4 vCPUs, summing to 2.5 min.", "r²SCAN single point, 9 runs (63 atoms, 5×5×5 k-mesh): 32 s to 2.1 min each on 16 vCPUs, summing to 12 min.", "Together these used 4.3 vCPU-hours."]}}